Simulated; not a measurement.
{"formula": "AmO2", "space_group": "Fm-3m", "property": "relaxed structure and formation energy", "method": {"name": "r²SCAN", "program": "dft", "known_error": "On compounds of Pa to Cm in our tests, with or without rVV10, it missed over 50 measured formation enthalpies by 0.07 to 0.08 eV per atom and 147 volumes by 2.2% on average."}, "notes": ["DFT took every step of the relaxation. No distortion of lower symmetry was looked for, except any that an order of spins or orbitals brings, so the crystal may be unstable against one.", "The hull is built from a list of measured and predicted phases of these elements, in the same method. Most of those were relaxed by a learned potential and then loosely by DFT, which in a few left the potential's cell as it was.", "In our tests the cohesive energies of Th to Cm missed by up to 1 eV per atom.", "The density takes Am's mass number as 243.", "The states at the Fermi level are averaged over about 0.1 eV.", "Nearly all the compounds of Am from which the hull is built are copies of like elements' compounds, so a missing competing phase is likelier than usual.", "A partly filled 5f shell has several states in r²SCAN, and a calculation can end in one that is up to 0.1 eV per atom above the lowest, with another gap and another ranking of the magnetic orders. In our tests against measurement, r²SCAN bound trivalent americium too weakly, by about 0.8 eV for each Am atom, and tetravalent by 0.4. So it can make americium divalent where it really isn't.", "The moments on americium are the spins alone, without the orbital moment, which opposes the spin and is usually as large or larger. The real moments on americium, and their order, may be quite different, or they may vanish.", "Americium has no stable isotope, so this crystal is radioactive.", "r²SCAN can give a metal moments that are too large, or that the real one lacks, and can choose the wrong order."], "caution": "Some of these results are doubtful; see the notes after them.", "structure": {"cell": {"a": 5.382}, "sites": [["Am", "4a", 0, 0, 0], ["O", "8c", 0.25, 0.25, 0.25]], "relaxed_in": "r²SCAN", "before_relaxation": {"source": "a measured one from the Crystallography Open Database", "space_group": "Fm-3m", "cell": {"a": 5.376}, "sites": [["Am", "4a", 0, 0, 0], ["O", "8c", 0.25, 0.25, 0.25]]}}, "values": {"formation_energy_eV_per_atom": -3.092, "energy_above_hull_meV_per_atom": 0, "cohesive_energy_eV_per_atom": 5.75, "band_gap_eV": 0.0, "states_at_fermi_level_per_eV_per_atom": 0.7, "unenhanced_sommerfeld_coefficient_mJ_per_K2_per_mol_of_atoms": 1.64, "density_g_per_cm3": 11.72, "volume_Å3_per_atom": 12.99, "magnetic_order": "ferromagnetic", "kind_of_order_is_decided_in_this_method": true, "net_moment_μB_per_formula_unit": 5.0, "formation_energy_with_spin_orbit_eV_per_atom": -3.211, "band_gap_with_spin_orbit_eV": 0.0, "states_at_fermi_level_with_spin_orbit_per_eV_per_atom": 0.87, "dimensions_of_bonding": 3, "is_polar": false, "nearest_neighbours_Å": {"Am–O": 2.33}, "neighbours": {"Am": "8 O at 2.33 Å [AmO₈ cube]", "O": "4 Am at 2.33 Å"}, "shortest_distances_of_other_pairs_Å": {"Am–Am": 3.81}, "lowest_mixture_of_other_formulas": [{"formula": "Am17O32", "space_group": "P-1", "share_of_atoms": 0.961, "formation_energy_eV_per_atom": -3.145, "structure_is_by_analogy": true}, {"formula": "O2", "space_group": "C2/m", "share_of_atoms": 0.039, "formation_energy_eV_per_atom": -0.028, "structure_is_from": "the Materials Project"}], "energy_above_that_mixture_meV_per_atom": -69}, "measured": ["Measured at an unlisted temperature: a = 5.376 Å (Wyckoff, Crystal Structures, volume 1, 1963; COD 9008998). The relaxed volume is 0.3% larger.", "Measured: density 11.7 g/cm³.", "Measured: density 11.68 g/cm³.", "Measured: density 11.68 g/cm³ (cubic, 298 K).", "Measured: formation enthalpy -932.3 kJ/mol (298 K, solution calorimetry).", "Measured: formation enthalpy -932 kJ/mol, or -3.22 eV/atom (fluorite).", "Measured: volume 12.95 Å³/atom (diffraction)."], "notes_on_the_results": {"notes": ["The values with spin–orbit coupling rest on a further run, with no atom moved and the spins started along c. All the others leave it out. With Pa to Cm we haven't tested the coupling's effect on the formation energy, which can differ much between functionals. The coupling's change in the states at the Fermi level is so large that it may come from a sharp peak in the density of states, and is then unreliable.", "The formation energy is relative to distorted double hcp Am (antiferromagnetic in r²SCAN, unlike the real metal) and O₂ molecules.", "Another structure of this formula, one built by analogy with a form of NdO₂, in space group C2/m, lies 390 meV per atom above the crystal.", "The relaxed crystal is itself among the listed phases, and the Materials Project or the COD lists a sample in its space group.", "r²SCAN puts the filled 5f levels of americium too high and the empty ones too low, which can close a gap, and then makes its magnetic order unreliable. Such salts are usually insulators, so the real crystal may well have a gap."]}, "run_times": {"relaxation_and_ground_state": ["r²SCAN single point, 17 runs (spin-polarised): from 2 s (3 atoms, 9×9×9 k-mesh, light settings) to 31 s (6 atoms, 256 k-points, light settings) on 4 vCPUs, summing to 3.1 min.", "r²SCAN single point, 3 runs (spin-polarised): from 2 s (6 atoms, 256 k-points, light settings) to 7 s (12 atoms, 675 k-points) on one H100 GPU, summing to 11 s.", "r²SCAN relaxation, 2 runs (spin-polarised): 17 s (3 atoms, 1,024 k-points, 4 steps) and 81 s (6 atoms, 500 k-points, 8 steps) on 4 vCPUs (Intel Xeon).", "r²SCAN relaxation, 2 runs (spin-polarised): 7 s (3 atoms, 5,488 k-points, 4 steps) and 47 s (12 atoms, 256 k-points, 9 steps) on 16 vCPUs.", "r²SCAN single point with band energies, 3 runs (3 atoms, 5,488 k-points, spin-polarised): from 10 s (bands at 22 k-points) to 27 s (bands at 177 k-points) on 4 vCPUs, summing to 50 s.", "r²SCAN single point with density of states (3 atoms, 15×15×15 k-mesh, spin-polarised): 10 s on 4 vCPUs (Intel Xeon 6975P-C).", "r²SCAN+SOC single point with density of states (3 atoms, 15×15×15 k-mesh): 41 s on 16 vCPUs (Intel Xeon).", "Together these used 48 vCPU-minutes and 11 s of an H100."]}}